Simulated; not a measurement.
{"formula": "AlC3NH8Cl2", "space_group": "P-1", "property": "orbital make-up of the electronic states", "method": {"name": "r²SCAN+rVV10, with Löwdin's projections of the states", "program": "our DFT code", "known_error": "In our tests on 61 crystals, our DFT code and VASP agreed within 0.05 eV on a centre and 1 point on a share nine times in ten, but another choice of orbitals often changes a share by 10 to 60% of itself, and typically moves a centre by 0.1 eV, or by 0.3 for an early metal's d and 0.7 for a metal's p."}, "notes": ["Our DFT code projects the states on free atoms' orbitals, made orthogonal by Löwdin's method, and our own script averages over energy, so counts and shares are approximate.", "A shell's centre is the mean energy of the middle 80% of its filled states, over all its element's atoms, and its marks are the means around their 10% and 90% points. Its count includes its share of the bonds, so a formally empty shell has one too.", "What a shell has below the lowest energy that is counted, as in the 2s bands of N, O and F, is left out, so its count can be short.", "Energies are from the valence-band top, and states are counted down to −12 eV. A shell may have gaps between its marks, so its centre is a mean and needn't be a level. Weight in a distant band can pull a mark far out, and the centre too.", "The shares of the highest filled and the lowest empty state are means over any states that are degenerate with them. Those within 0.3 eV can differ, since a flatter band nearby can outweigh that state.", "The remaining notes are on the crystal's structure and ground state.", "In a crystal of molecules, the gap in r²SCAN+rVV10 was typically 35 to 45% narrower than by G₀W₀ in our tests."], "caution": "Some of these results are doubtful; see the notes after them.", "values": {"filled_shells": {"N 2p": {"electrons_per_atom": 4.0, "centre_eV": -3.43, "lower_mark_eV": -8.0, "upper_mark_eV": -0.2}, "H 1s": {"electrons_per_atom": 0.7, "centre_eV": -4.17, "lower_mark_eV": -9.8, "upper_mark_eV": -1.3}, "Al 3p": {"electrons_per_atom": 0.8, "centre_eV": -2.64, "lower_mark_eV": -6.4, "upper_mark_eV": -0.8}, "C 2p": {"electrons_per_atom": 3.2, "centre_eV": -3.7, "lower_mark_eV": -6.6, "upper_mark_eV": -1.4}, "Cl 3p": {"electrons_per_atom": 5.5, "centre_eV": -1.57, "lower_mark_eV": -3.4, "upper_mark_eV": -0.7}}, "shares_within_0.3_eV_of_the_valence_band_top_percent": {"N 2p": 46, "Cl 3p": 19, "C 2p": 15, "H 1s": 14, "Al 3p": 4, "the rest": 2}, "shares_within_0.3_eV_of_the_conduction_band_bottom_percent": {"Al 3p": 18, "H 1s": 16, "Cl 3p": 7, "C 2p": 6, "N 2p": 1, "the rest": 51}, "shares_of_the_highest_filled_state_percent": {"N 2p": 46, "Cl 3p": 23, "C 2p": 14, "H 1s": 13, "Al 3p": 4, "the rest": 2}, "shares_of_the_lowest_empty_state_percent": {"H 1s": 24, "Al 3p": 9, "Cl 3p": 6, "C 2p": 5, "N 2p": 1, "the rest": 54}}, "structure": {"cell": {"a": 6.694, "b": 7.254, "c": 8.063, "alpha": 91.13, "beta": 112.58, "gamma": 110.58}, "sites": [["N", "2i", 0.1292, 0.143, 0.1555], ["H", "2i", 0.1501, 0.9028, 0.7635], ["H", "2i", 0.0615, 0.3461, 0.2993], ["H", "2i", 0.1266, 0.1569, 0.42], ["H", "2i", 0.2758, 0.629, 0.5711], ["H", "2i", 0.3851, 0.4351, 0.2052], ["H", "2i", 0.4403, 0.2464, 0.114], ["H", "2i", 0.4625, 0.8754, 0.5836], ["H", "2i", 0.4944, 0.6705, 0.4897], ["Al", "2i", 0.066, 0.863, 0.0967], ["C", "2i", 0.0369, 0.1884, 0.2859], ["C", "2i", 0.3806, 0.2834, 0.2137], ["C", "2i", 0.4559, 0.7239, 0.5966], ["Cl", "2i", 0.1198, 0.3152, 0.7639], ["Cl", "2i", 0.3631, 0.8033, 0.1214]], "relaxed_in": "r²SCAN+rVV10", "starting_structure": "a calculated one from the Materials Project"}, "ground_state": {"method": "r²SCAN+rVV10", "program": "our DFT code", "energy_above_hull_meV_per_atom": 99, "magnetic_order": "none"}, "notes_on_the_results": {"notes": ["The rest of the states lies in shells that aren't named, such as most elements' outer s, or in no orbital, as between the atoms. At the conduction-band bottom it is so large that the named shells are a poor description."]}, "run_times": {"this_property": ["Our DFT code, r²SCAN+rVV10 single point with density of states (30 atoms, 80 k-points, 720-point k-mesh for the density of states): 59 s on 16 vCPUs (AMD EPYC)."]}}